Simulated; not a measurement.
{"formula": "TlS", "space_group": "I4/mcm", "property": "lattice thermal conductivity", "of": {"temperature_K": 600}, "method": {"name": "the phonons' Boltzmann equation with three-phonon, four-phonon and isotope scattering, and wave-like tunnelling between branches, on forces from r²SCAN+rVV10", "program": "The DFT code, phono3py 4.13 and FourPhonon 1.3, with our own scripts for the force constants", "known_error": "In our tests near 300 K, some in PBEsol, crystals that were too anharmonic for this method or had imaginary modes came out at 0.3 to 4 times the measured value."}, "notes": ["An element's sites are numbered in the order in which the structure lists them.", "Wavevectors q are in the reciprocal axes of the conventional cell.", "The vibrations are calculated without spin–orbit coupling, which can shift them with such heavy atoms.", "The remaining notes are on the crystal's structure and ground state.", "Without spin–orbit coupling, a narrow gap in r²SCAN+rVV10 of a compound of Sb, Te, Hg or Tl can be too wide as well as too narrow."], "caution": "Some of these results are doubtful; see the notes after them.", "structure": {"cell": {"a": 7.761, "c": 6.855}, "sites": [["Tl", "4a", 0, 0, 0.25], ["Tl", "4b", 0, 0.5, 0.25], ["S", "8h", 0.1745, 0.6745, 0]], "relaxed_in": "r²SCAN+rVV10", "starting_structure": "a measured one from the Crystallography Open Database"}, "values": {"conductivity_W_per_m_K": null}, "ground_state": {"method": "r²SCAN+rVV10", "program": "dft", "energy_above_hull_meV_per_atom": 0, "magnetic_order": "none"}, "notes_on_the_results": {"notes": ["The conductivity isn't settled, since in displacements as large as thermal motion's at 600 K the cubic forces are 31.8% of the harmonic ones, and we trust force constants of the lattice at rest only up to 30%. The fitted force constants give no imaginary phonon.", "Its phonons' widths are on average 23.2% of their frequencies, counting none as over 100%, where we trust this perturbation theory only up to 8%. Without four-phonon scattering, whose calculated rates are unsure once they are so high, the mean width would be 9.5%. The solution itself came to 0.39 W/(m K), as a mean over directions. That and the figures below may be far off, and count as no values. In our tests, crystals that were too anharmonic mostly came out at 0.4 to 0.9 times their measured conductivities, but CuI at 4 times. The force constants were fitted to the forces in 90 randomly displaced supercells, with Born charges found by perturbation theory with r²SCAN.", "By direction, the solution came to 0.24 W/(m K) in the plane of a and b, and 0.68 along c.", "The heat capacity is 1.59 MJ/(m³ K). In displacements as large as classical thermal motion's, the cubic forces are 32% of the harmonic ones. The strongest bonds set that figure, which says little of a loosely held atom. Over all the modes, most of which carry little heat, the phonons' widths are on average 23.2% of their frequencies, and would be 9.5% without four-phonon scattering. Four-phonon collisions make 45% of the scattering of those that carry the heat.", "Half of the heat is carried by phonons below 55 cm⁻¹, and nine tenths below 112, in a spectrum that reaches 303 and whose widest gap runs from 163 to 197. Half is carried by free paths of over 1.4 nm, in modes that hold 5.1% of the heat capacity. Half is carried by phonons that are faster than 1.7 km/s, and half by those that live longer than 0.74 ps. These medians follow whichever modes still carry the heat, so more scattering can raise them. Those figures are of the mean over directions. In the worst one, half of the heat is carried by modes that hold 3.6% of the heat capacity, and the carriers' velocities have a median component that way of 0.73 km/s, and their lifetimes a median of 0.78 ps. In the best, those are 3.2%, 1.9 km/s and 0.73 ps.", "By frequency, in steps of 25 cm⁻¹ from zero, the shares of the heat are 18, 29, 12, 21, 11, 3, 1, 0 and 2%, with 3% above 225. By branch, counted from the lowest at each wavevector, the first 6 carry 8, 10, 7, 4, 6 and 6%, and the other 18 together 58%.", "These are the 8 modes with the largest shares of the heat on this mesh of 1,458 wavevectors, each with its number of equivalent wavevectors, its frequency, speed and lifetime, and their joint share: branch 2 at q = (1/9, 0, 1/9), ×8, 12 cm⁻¹, 1.8 km/s, 5.0 ps, 1.2%; branch 2 at q = (1/9, 0, 0), ×4, 6 cm⁻¹, 1.2 km/s, 18 ps, 1.1%; branch 11 at q = (2/9, 1/9, 1/3), ×16, 62 cm⁻¹, 3.0 km/s, 0.70 ps, 0.7%; branch 6 at q = (2/9, 1/9, 2/9), ×16, 45 cm⁻¹, 3.0 km/s, 0.69 ps, 0.7%; branch 2 at q = (1/9, 1/9, 1/9), ×8, 14 cm⁻¹, 1.4 km/s, 4.5 ps, 0.6%; branch 12 at q = (2/9, 1/9, 5/9), ×16, 92 cm⁻¹, 2.4 km/s, 1.0 ps, 0.6%; branch 12 at q = (4/9, 1/3, 4/9), ×16, 90 cm⁻¹, 2.2 km/s, 1.2 ps, 0.6%; branch 12 at q = (1/3, 2/9, 5/9), ×16, 91 cm⁻¹, 2.4 km/s, 1.1 ps, 0.6%. The modes nearest Γ also stand for the longer waves that the mesh misses, so their shares, and those of the lowest frequencies, depend on the mesh. The four-phonon rates are sampled at random, so the lifetime and share of a mode that is scattered mostly that way can be far off.", "It would be 86% higher without four-phonon scattering, the same with one isotope of each element, and 1% lower by relaxation times, which treat every collision as resisting the flow. Tunnelling between modes gives 37% of it, or 0.14 W/(m K), which is left out of the shares of the heat above. In grains of 100 nm, whose walls scatter every phonon, it is 0.38 W/(m K), or 97% as much. That includes 0.14 W/(m K) of tunnelling, which was calculated again with the walls' scattering added to the modes' widths. Of the heat in those grains, tunnelling aside, half is carried below 56 cm⁻¹ and nine tenths below 113, and the lowest three branches carry 24%. With tunnelling, the conductivity within such a grain is 0.24 W/(m K) along a, 0.24 along b and 0.67 along c. Tunnelling isn't calculated again for the mean values without four-phonon scattering and with one isotope of each element, but is held at 0.14 W/(m K).", "By the fitted force constants, the lowest optical mode at Γ is 12 cm⁻¹, moving the atoms mostly along c, with 90% of its kinetic energy on Tl (57% on Tl1 and 33% on Tl2); and the lowest mode of the waves that double the cell, at the zone-boundary point q = (0, 0, 1), is 6 cm⁻¹, moving the atoms mostly along c, with 100% of its kinetic energy on Tl (100% on Tl1). Under 40 cm⁻¹ the fit can be off by tens of cm⁻¹, and can hide a weak instability. A mode can be low because its atoms are heavy, so these shares needn't show which atom is held most loosely.", "At 600 K its phonons are strongly damped. Heat then also shifts their frequencies, which is left out, and can change the value by a third or more.", "In its harmonic spectrum, by frozen waves, a mode at Γ or on the zone's boundary is too soft, beside the calculation's noise, to be sure of its frequency or that it's real."]}, "run_times": {"this_property": ["Drawing of randomly displaced supercells: 1 s on 4 vCPUs (AMD EPYC).", "r²SCAN+rVV10 single point, 80 runs: from 6 s (32 atoms, 9 k-points) to 14 s (40 atoms, 12 k-points) on 16 vCPUs, summing to 12 min.", "r²SCAN+rVV10 single point, 14 runs (24 atoms): from 9 s (9 k-points) to 17 s (12 k-points) on 4 vCPUs (AMD EPYC), summing to 3.2 min.", "r²SCAN DFPT permittivity and Born charges with their ground state (8 atoms, 5×5×5 k-mesh, further k-points of its own for the field's response): 29 s on 16 vCPUs (AMD EPYC).", "phono3py and FourPhonon, phonon Boltzmann transport with three-phonon scattering and randomly sampled four-phonon processes, after a fit of force constants to given forces (8 atoms, 1,458 three-phonon q-points): 5.1 min on 16 vCPUs (AMD EPYC).", "Together these used 5.0 vCPU-hours."]}}